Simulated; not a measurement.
{"material": "amorphous In₆₆Mg₂₉Ge₅ oxide", "nominal_atomic_percent": {"Ge": 2.1, "In": 27.73, "Mg": 12.18, "O": 57.98}, "how_its_cells_were_made": "The learned potential PET-MAD-S 1.6 cooled 6 melts of about 101 atoms (starting temperature 3200 to 3600 K) at 71 to 240 K/ps, with its pressure corrected to DFT's, to 45% of their starting temperature, and then to 300 K in a few ps. VASP, in r²SCAN+rVV10 without spin, then relaxed each glass's atoms and volume at 0 K. Springs kept the hot anions from pairing. So fast a quench leaves more disorder than a real glass has, and the composition may really crystallise or unmix.", "cell": "Number 3 of 6. One cell's values scatter about the glass's.", "atoms_in_the_cell": {"Ge": 2, "In": 28, "Mg": 13, "O": 59}, "structure": {"method": "A learned potential's quench, last relaxed in r²SCAN+rVV10 by our DFT code.", "cubic_cell_side_angstrom": 10.874, "positions_angstrom": {"Ge": [[2.51, 2.91, 6.39], [8.32, 5.28, 7.32]], "In": [[1.15, 9.05, 1.02], [6.45, 0.66, 3.78], [6.24, 6.77, 4.24], [7.96, 3.82, 4.18], [2.35, 0.97, 3.43], [2.2, 0.03, 8.76], [5.65, 3.59, 6.91], [3.94, 3.84, 3.81], [10.67, 1.85, 5.4], [8.29, 2.9, 10.68], [4.16, 8.32, 9.13], [3.26, 5.97, 1.41], [10.08, 1.14, 2.51], [0.19, 5.48, 0.05], [4.09, 0.17, 0.98], [6.29, 8.88, 6.62], [1.27, 2.44, 0.02], [8.21, 7.93, 9.53], [2.86, 5.33, 8.95], [6.41, 0.01, 9.34], [1.27, 9.5, 5.3], [9.56, 7.06, 5.47], [10.09, 2.33, 8.37], [0.8, 8.04, 8.58], [5.58, 2.81, 1.34], [6.08, 8.53, 1.18], [9.05, 6.76, 1.97], [3.31, 6.61, 5.77]], "Mg": [[7.43, 1.09, 6.87], [3.92, 9.08, 3.74], [0.51, 4.93, 7.03], [5.87, 5.69, 9.53], [0.67, 3.88, 3.16], [6.29, 5.63, 1.45], [8.33, 10.21, 1.53], [8.87, 9.17, 4.01], [4.38, 0.56, 6.5], [9.6, 10.82, 10.22], [4.36, 2.18, 9.19], [0.97, 6.62, 3.46], [9.6, 9.98, 7.31]], "O": [[6.1, 10.87, 5.65], [7.71, 9.76, 10.62], [5.76, 1.59, 7.91], [7.25, 2.78, 5.83], [1.12, 9.78, 7.36], [10.28, 3.52, 10.29], [8.95, 6.88, 7.71], [0.43, 0.28, 4.13], [7.59, 10.06, 7.75], [9.95, 9.16, 9.06], [1.81, 2.71, 4.68], [9.62, 4.18, 7.5], [4.72, 4.57, 1.97], [0.79, 5.96, 8.83], [4.86, 8.06, 5.29], [2.96, 1.28, 10.39], [2.56, 4.68, 6.78], [3.99, 1.92, 2.54], [6.93, 4.77, 8.17], [10.5, 5.16, 2.09], [2.61, 10.07, 2.15], [9.84, 2.93, 3.85], [6.86, 6.87, 0.06], [0.77, 2.86, 6.99], [3.0, 1.69, 7.61], [10.36, 10.2, 1.18], [4.95, 9.55, 10.65], [7.83, 8.48, 2.32], [7.62, 8.08, 5.13], [2.09, 4.42, 10.82], [9.68, 7.02, 10.86], [4.27, 10.16, 8.09], [0.38, 0.99, 9.55], [6.1, 7.64, 8.39], [8.44, 0.08, 3.42], [8.72, 1.29, 0.97], [0.36, 5.88, 5.35], [5.39, 10.2, 2.54], [8.33, 1.46, 9.18], [7.5, 5.56, 2.96], [8.06, 5.46, 5.57], [9.48, 1.0, 6.78], [10.17, 7.71, 3.45], [10.09, 9.08, 5.68], [1.01, 2.17, 2.05], [5.55, 1.4, 10.75], [1.5, 7.08, 1.4], [2.33, 5.08, 3.22], [4.19, 2.67, 5.61], [3.13, 10.61, 4.97], [2.91, 7.23, 7.75], [4.08, 6.46, 10.32], [4.94, 5.26, 5.14], [2.07, 9.06, 9.97], [6.76, 4.15, 0.19], [4.52, 4.1, 8.74], [6.68, 2.58, 3.06], [2.28, 7.88, 4.4], [4.96, 7.21, 2.43]]}}, "density": {"method": "The volume that VASP's r²SCAN+rVV10 gave after the learned potential's quench.", "known_error": "It was 4% from the measured density (root mean square) in 45 oxide glasses and dense films.", "g_per_cm3": 5.97}, "thermal_conductivity": {"method": "Calculated by the harmonic theory of Allen and Feldman, in r²SCAN+rVV10 without spin, by our plane-wave PAW DFT code. That relaxed the cell's atoms again at its volume, to 0.003 eV/Å, and found its force constants by perturbation theory, at 500 eV and Γ. They were interpolated to 4×4×4 wavevectors, with the long-ranged forces of the Born charges. A mode's diffusivity sums its couplings to the others by the heat flux, and we gave that sum's delta function a Gaussian's standard deviation of 1.1 meV, which is four spacings of the lower half of the modes. The modes have Bose–Einstein statistics, and the structure is frozen at every temperature. Anharmonicity, the long free paths of sound waves, any electrons' heat and a film's interfaces are left out.", "known_error": "It usually reads low, and it failed its check on films. For about 55 bulk oxide glasses at room temperature, it gave a median 0.8 of the measured value, and 0.65 to 1.1 for eight in ten. About a quarter of those were measured as diffusivities, which we multiplied by our own heat capacities. For 19 oxide and nitride films the median was 0.8 too, but that range was 0.5 to 1.6, and it predicted the changes between one laboratory's films no better than assuming none. In–Zn and In–Ga–Zn oxides read 0.45 to 0.75, and no oxide of Hf or Zr could be checked. Other temperatures are nearly unchecked, and the cold values can be much lower still, as Si₃N₄'s was at 100 K.", "cautions": ["Some of these results are doubtful; see the notes after them."], "at_300_k_w_per_m_k": 0.82, "along_x_y_and_z_at_300_k_w_per_m_k": [0.833, 0.835, 0.794], "by_temperature_w_per_m_k": {"100 K": 0.436, "150 K": 0.588, "200 K": 0.696, "250 K": 0.77, "300 K": 0.82, "400 K": 0.881, "500 K": 0.914, "600 K": 0.933}, "notes_on_the_results": {"cautions": ["In this cell, the Bragg reflections are near or over our limit for a glass, so there may be some crystalline order."]}}, "dielectric_response": {"method": "Perturbation theory in r²SCAN+rVV10 by our DFT code, on a shifted 2×2×2 mesh, with the ions' part from the harmonic modes at Γ. One soft mode can dominate that part in a cell.", "known_error": "These weren't themselves checked against measurements. In 356 oxide cells both constants were a median 2% above those of a method in VASP, whose static constant erred by about 25% against measured oxides. That one was 1.6 to 1.8 times too high for five of nine films with much La or Zr, and only 0.4 to 0.6 of the four highest measured constants, those of Nb₂O₅, SrTa₂O₆, LaLuO₃ and a bismuth borate.", "electronic_dielectric_constant": 4.07, "static_dielectric_constant": 16.4, "mean_born_charges_e": {"Ge": 3.42, "In": 3.2, "Mg": 2.06, "O": -2.09}}, "notes_on_the_results": {"remarks": ["1 of the 6 melts showed Bragg peaks at first, and ended amorphous only when cooled again, faster."]}, "run_times": ["r²SCAN+rVV10 relaxation, perturbation theory with a field and Allen–Feldman sums in our DFT code (102 atoms): 599 s on 16 vCPUs (AMD EPYC)."]}